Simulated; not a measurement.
{"formula": "K2YGaBr6", "space_group": "R3", "property": "band gap", "method": {"name": "HSE06, without phonons or spin–orbit coupling, but for the values that name the coupling", "program": "dft"}, "notes": ["Coordinates of k are in the reciprocal axes of the conventional cell."], "values": {"band_gap_eV": 4.06, "gap_type": "indirect", "valence_top_at": "zone-boundary point k = (0, 0, 1.5)", "conduction_bottom_at": "zone-boundary point k = (0.5, 0, 0.5)", "least_direct_gap_eV": 4.13, "least_direct_gap_at": "zone-boundary point k = (0.5, 0, 0.5)", "band_gap_with_spin_orbit_eV": 4.04}, "structure": {"cell": {"a": 7.928, "c": 19.338}, "sites": [["K", "3a", 0, 0, 0], ["K", "3a", 0, 0, 0.4873], ["Y", "3a", 0, 0, 0.7077], ["Ga", "3a", 0, 0, 0.2148], ["Br", "9b", 0.0125, 0.4063, 0.4519], ["Br", "9b", 0.0741, 0.7082, 0.2867]], "relaxed_in": "r²SCAN+rVV10", "starting_structure": "a calculated one from the Alexandria database"}, "ground_state": {"method": "r²SCAN+rVV10", "program": "dft", "energy_above_hull_meV_per_atom": 78, "band_gap_eV": 3.48, "magnetic_order": "none"}, "notes_on_the_results": {"notes": ["The gap with spin–orbit coupling is HSE06's, less the 0.02 eV that the coupling takes from the gap in r²SCAN on this structure."], "on_the_method": {"known_error": "In our tests on ten ionic halides to which it gave 4 to 6 eV, HSE06 was 1.1 to 2.6 eV narrower than the measured band gap."}}, "run_times": {"this_property": ["HSE06 single point with band energies (10 atoms, 16 k-points, bands at 3 k-points): 25 s on 16 vCPUs (Intel Xeon).", "r²SCAN single point, 2 runs (10 atoms): 8 s (3×3×3 k-mesh) and 27 s (5×5×5 k-mesh) on 4 vCPUs (Intel Xeon).", "r²SCAN single point with band energies, 2 runs (10 atoms, 3×3×3 k-mesh): 32 s (bands at 41 k-points) and 38 s (bands at 48 k-points) on 4 vCPUs (Intel Xeon).", "r²SCAN+SOC single point with band energies (10 atoms, 3×3×3 k-mesh, with a search for the band edges over many further k-points): 16 s on 16 vCPUs (AMD EPYC).", "Together these used 18 vCPU-minutes.", "Of these, the runs added for a study of the band edges with spin–orbit coupling (methods run: r²SCAN, r²SCAN+SOC) used 11 vCPU-minutes.", "A calculation may also rest on runs that weren't added for it."]}}